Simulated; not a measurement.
{"formula": "AgGa4Al3", "space_group": "C2/m", "property": "electric field gradients and quadrupole couplings", "method": {"name": "r²SCAN", "program": "dft", "known_error": "In our tests on 74 crystals, 83 quadrupole couplings of various elements lay typically 10% from the measured ones, and within 25% four times in five, though small ones can be far off."}, "notes": ["The gradients are for atoms at rest. Vzz is the tensor's principal value of largest size. A coupling is the size of eQVzz/h, for the isotope's tabulated quadrupole moment Q (Stone, IAEA, INDC(NDS)-0833, 2021). A site's number counts its element's sites in the structure's order."], "caution": "Some of these results are doubtful; see the notes after them.", "values": {"sites": {"Ag": {"Vzz_1e21_V_per_m2": 1.3, "asymmetry": 0.03}, "Ga1": {"Vzz_1e21_V_per_m2": -3.47, "asymmetry": 0.1, "isotope": "69Ga", "quadrupole_coupling_size_MHz": 14.3, "highest_NQR_line_MHz": 7.18}, "Ga2": {"Vzz_1e21_V_per_m2": -5.66, "asymmetry": 0.39, "isotope": "69Ga", "quadrupole_coupling_size_MHz": 23.4, "highest_NQR_line_MHz": 12.0}, "Al1": {"Vzz_1e21_V_per_m2": -0.88, "asymmetry": 0.91, "Vzz_axis": "at 37° to its shortest bond (to Ag)", "isotope": "27Al", "quadrupole_coupling_size_MHz": 3.14, "highest_NQR_line_MHz": 0.841}, "Al2": {"Vzz_1e21_V_per_m2": -1.21, "asymmetry": 0.75, "Vzz_axis": "towards a neighbouring Al", "isotope": "27Al", "quadrupole_coupling_size_MHz": 4.29, "highest_NQR_line_MHz": 1.18}}}, "structure": {"cell": {"a": 20.428, "b": 2.906, "c": 4.754, "beta": 103.28}, "sites": [["Ag", "2a", 0, 0, 0], ["Ga", "4i", 0.1216, 0, 0.7837], ["Ga", "4i", 0.2526, 0, 0.7544], ["Al", "2d", 0, 0.5, 0.5], ["Al", "4i", 0.381, 0, 0.714]], "relaxed_in": "r²SCAN", "starting_structure": "a calculated one from the Alexandria database"}, "ground_state": {"method": "r²SCAN", "program": "dft", "energy_above_hull_meV_per_atom": 106, "magnetic_order": "none"}, "notes_on_the_results": {"notes": ["By Löwdin's projections, Al1's p orbital along the axis of Vzz holds 0.84 electrons, and the two across it 0.67 each on average; Al2's p orbital along the axis of Vzz holds 0.70 electrons, and the two across it 0.65 each on average. These counts move charge from anions to cations, so they compare only between sites with like neighbours, and to about 0.03 electron. In our tests an imbalance of under 0.2 electron followed the gradient poorly.", "At Ag, Ga1 and Ga2, a coarser mesh of k-points may change the gradient by up to a quarter, or by 0.04 × 10²¹ V/m² where it is small.", "Where the asymmetry is near 1, Vzz's sign and axis say little.", "The remaining notes are on the crystal's structure and ground state.", "The crystal's relaxation moved far from the starting structure."]}, "run_times": {"this_property": ["r²SCAN single point with electric field gradients, 2 runs (8 atoms): 18 s (1,536 k-points) and 28 s (3,240 k-points) on 16 vCPUs (AMD EPYC).", "r²SCAN single point (8 atoms, 648 k-points): 10 s on 16 vCPUs (AMD EPYC).", "Together these used 15 vCPU-minutes."]}}